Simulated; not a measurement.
{"formula": "CoPd2Pt8", "space_group": "C2/m", "property": "Bader charges", "method": {"name": "r²SCAN, with Bader's analysis of the density", "program": "our DFT code", "known_error": "In our tests on over 100 crystals, our DFT code's and VASP's mean charges of an element differed by 0.01 e in the median, and by about 0.3 e at most, in perchlorates, where our DFT code's match a calculation with all the electrons."}, "notes": ["A Bader charge is not an oxidation state: in a salt it's usually smaller, and in an alloy it also counts how the atoms share the space.", "Our own script averages the atoms' charges, and gives any maximum of the density on a bond between two like atoms of a non-metal or metalloid to those atoms.", "Electrons between the atoms, as in an electride, count as an atom's unless the density has a maximum there.", "The values leave out spin–orbit coupling.", "The remaining notes are on the crystal's structure and ground state.", "r²SCAN puts the magnetic metals Cr, Fe and Co too low in energy beside many of their compounds, so one that has been made can seem unstable, most of all where that element is among its competing phases.", "r²SCAN can give a metal moments that are too large, or that the real one lacks, and can choose the wrong order."], "values": {"mean_charges_e": {"Co": 0.8, "Pd": 0.12, "Pt": -0.13}, "mean_basin_volumes_Å3": {"Co": 9.6, "Pd": 13.9, "Pt": 15.9}}, "structure": {"cell": {"a": 14.132, "b": 3.885, "c": 6.201, "beta": 105.25}, "sites": [["Co", "2a", 0, 0, 0], ["Pd", "4i", 0.2758, 0, 0.3671], ["Pt", "4i", 0.0895, 0, 0.4407], ["Pt", "4i", 0.1799, 0, 0.9112], ["Pt", "4i", 0.3675, 0, 0.8262], ["Pt", "4i", 0.4553, 0, 0.2707]], "relaxed_in": "r²SCAN", "starting_structure": "a calculated one from the Alexandria database"}, "ground_state": {"method": "r²SCAN", "program": "our DFT code", "energy_above_hull_meV_per_atom": 9, "magnetic_order": "ferromagnetic"}, "run_times": {"this_property": ["Our DFT code, r²SCAN single point with Bader charges (11 atoms, 600 k-points, spin-polarised): 2.2 min on 16 vCPUs (Intel Xeon)."]}}